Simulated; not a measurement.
{"formula": "Tl2Rh2NpS6", "space_group": "C2/m", "property": "band gap", "method": {"name": "HSE06, without phonons or spin–orbit coupling", "program": "dft", "known_error": "We have no test on such magnets, and in our tests on four magnetic dioxides of actinides HSE06 missed the measured gap by 0.3 eV on average."}, "notes": ["Whether the gap is direct is judged in the zone of the magnetic cell, which is twice as large as the crystal's primitive cell and folds its bands.", "Spin–orbit coupling, which is left out, splits a partly filled f shell, and may change this gap markedly.", "The remaining notes are on the crystal's structure and ground state.", "A partly filled 5f shell has several states in r²SCAN, and a calculation can end in one that is up to 0.1 eV per atom above the lowest, with another gap and another ranking of the magnetic orders.", "The ground state's moments on neptunium are the spins alone, without the orbital moments that spin–orbit coupling brings. The real moments on neptunium, and their order, may be quite different, or they may vanish.", "r²SCAN puts the filled 5f levels of neptunium too high and the empty ones too low, so the real gap may be much wider than r²SCAN's.", "r²SCAN can choose the wrong magnetic order, or give one to a crystal that really has none."], "caution": "The crystal's structure or ground state is in some doubt; see the notes after the results.", "values": {"band_gap_eV": 1.44, "gap_type": "indirect", "least_direct_gap_eV": 1.55, "band_gap_with_spin_orbit_eV": null}, "structure": {"cell": {"a": 6.164, "b": 10.829, "c": 7.86, "beta": 103.35}, "sites": [["Tl", "4g", 0, 0.1554, 0], ["Rh", "4h", 0, 0.3339, 0.5], ["Np", "2c", 0, 0, 0.5], ["S", "4i", 0.3172, 0, 0.3175], ["S", "8j", 0.2362, 0.1839, 0.6821]], "relaxed_in": "r²SCAN", "starting_structure": "a calculated one from the Alexandria database"}, "ground_state": {"method": "r²SCAN", "program": "dft", "energy_above_hull_meV_per_atom": 14, "band_gap_eV": 0.57, "band_gap_with_spin_orbit_eV": 0.5, "magnetic_order": "antiferromagnetic", "kind_of_order_is_decided_in_this_method": false}, "notes_on_the_results": {"notes": ["HSE06 with spin–orbit coupling isn't set up here for magnets. The change that the coupling makes in r²SCAN would leave a gap of 1.37 eV, but what it does to this partly filled shell there needn't hold in HSE06.", "The remaining notes are on the crystal's structure and ground state.", "The magnetic order is undecided, since the orders that were compared may have ended in different structures or states."]}, "run_times": {"this_property": ["HSE06 single point with band energies, 2 runs (22 atoms, 18 k-points, bands at 9 k-points, spin-polarised): 13 to 46 min each on 32 vCPUs (Intel Xeon).", "PBEsol+U single point, 2 runs (22 atoms, 8 k-points, spin-polarised): 30 to 81 s each on 4 vCPUs (Intel Xeon).", "PBEsol+U single point (22 atoms, 8 k-points, spin-polarised): 74 s on 16 vCPUs (Intel Xeon).", "PBEsol+U search for the lowest filling of the orbitals (22 atoms, 8 k-points, spin-polarised, light settings): 11 min on 4 vCPUs (Intel Xeon).", "Together these used 33 vCPU-hours."]}}